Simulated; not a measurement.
{"formula": "CsLuP2Se7", "space_group": "C2", "property": "spin–orbit splittings at the band edges", "method": {"name": "r²SCAN with spin–orbit coupling", "program": "dft", "known_error": "In our tests on 11 semiconductors with no atom heavier than tellurium, r²SCAN's split-off energies were typically 5% under the measured ones (in Carrier and Wei, arXiv:cond-mat/0403409), while its gaps are usually too narrow, and its spin splittings have had only one test against measurement (Sakano et al., arXiv:1205.3005)."}, "notes": ["The bands, and so the gap, were made self-consistent with spin–orbit coupling, with no atom moved.", "Coordinates of k are in the reciprocal axes of the conventional cell.", "The remaining notes are on the crystal's structure and ground state.", "The gap in r²SCAN+rVV10 is typically 20 to 30% too narrow, by our tests."], "structure": {"cell": {"a": 9.312, "b": 10.425, "c": 6.866, "beta": 99.34}, "sites": [["Cs", "2a", 0, 0, 0], ["Lu", "2b", 0, 0.6098, 0.5], ["P", "4c", 0.1936, 0.2554, 0.5938], ["Se", "2b", 0, 0.1181, 0.5], ["Se", "4c", 0.1253, 0.4173, 0.7579], ["Se", "4c", 0.1626, 0.6366, 0.1956], ["Se", "4c", 0.2088, 0.789, 0.6693]], "relaxed_in": "r²SCAN+rVV10", "starting_structure": "a calculated one from the Open Quantum Materials Database"}, "values": {"r²SCAN_gap_without_the_coupling_eV": 1.63, "r²SCAN_gap_with_the_coupling_eV": 1.62, "valence_top_at": "near k = (0.04, 0, −0.01)", "conduction_bottom_at": "near k = (0, 0, 0.04)", "valence_spin_splitting_meV": 11, "valence_spin_splitting_coefficient_α_eV_Å": 0.21, "conduction_spin_splitting_meV": 15, "conduction_spin_splitting_coefficient_α_eV_Å": 0.34}, "ground_state": {"method": "r²SCAN+rVV10", "program": "dft", "energy_above_hull_meV_per_atom": 0, "magnetic_order": "none"}, "notes_on_the_results": {"notes": ["Without the coupling, neither edge is a threefold level that lies clear of the other bands, so no split-off energy is given.", "Spins at the valence edge: the band's two branches lie 11 meV apart. The edge lies 0.029 Å⁻¹ from Γ, where time reversal makes them meet, and 3.2 meV higher than the band there. Near Γ they part by 2αk, with a linear coefficient α of 0.21 eV Å roughly along [1 0 0] and next to nothing across it. The spins keep mostly to one axis, along [1 0 −2]. Their component along it makes up 93% of their squared length, with each direction of k weighted by its splitting squared. Rashba's pattern makes up 42% of the spins' squared length, with the same weights.", "Spins at the conduction edge: the band's two branches lie 15 meV apart. The edge lies 0.039 Å⁻¹ from Γ, where time reversal makes them meet, and 2.9 meV lower than the band there. Near Γ they part by 2αk, with a linear coefficient α of 0.34 eV Å roughly along [1 0 1] and next to nothing across it. The edge's offset is partly in a direction with less splitting, and parts the levels only as 0.022 Å⁻¹ would at the largest α. The spins keep mostly to one axis, roughly along [1 0 −2]. Their component along it makes up 99% of their squared length, with each direction of k weighted by its splitting squared. Rashba's pattern makes up 39% of the spins' squared length, with the same weights."]}, "run_times": {"this_property": ["r²SCAN single point, 2 runs (11 atoms): 24 s (36 k-points) and 43 s (120 k-points) on 4 vCPUs (Intel Xeon).", "r²SCAN single point with band energies (11 atoms, 36 k-points, bands at 72 k-points): 30 s on 16 vCPUs (Intel Xeon).", "r²SCAN single point with band energies (11 atoms, 36 k-points, bands at 5 k-points): 24 s on 4 vCPUs (Intel Xeon).", "r²SCAN+SOC single point with band energies (11 atoms, 36 k-points, with a search for the band edges over many further k-points): 53 s on 16 vCPUs (AMD EPYC).", "Together these used 28 vCPU-minutes."]}}